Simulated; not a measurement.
{"formula": "Mg2V2O7", "space_group": "P2_1/c", "property": "point defect", "of": {"defect": "interstitial Mg"}, "method": {"name": "r²SCAN supercell at one k-point, searched from several starting structures in PBEsol, corrected for its size, and set against HSE06's band edges", "program": "VASP 6.6.1, with our DFT code for the band edges and the permittivity, and pydefect 0.10.1 for the correction"}, "notes": ["Charges from +2 to −2 were calculated, in a supercell of 88 atoms whose images lie 10.5 Å apart. There, at one mean-value k-point, away from Γ, VASP relaxed eleven defect structures with PBEsol, and then, with r²SCAN, the best at each charge that the defect held. A relaxation stops, often at its first step in the second functional, once it is predicted to gain under 4 meV more in the first or 8 meV in the second, and that gain is counted. One that runs out of steps may have up to 50 meV left. The size correction (after Kumagai and Oba) uses a static permittivity of 7.2 to 9.2 by axis.", "Each charge's spin was chosen at a k-point that splits degenerate levels, and in PBEsol unless another came close there, so a higher one may be the true one. Only its likeliest places were calculated, so a lower one may have been missed. Only the nearest neighbours are listed, so longer bonds may be left out. In such a compound of V, HSE06's gap may be too wide as well as too narrow, and the levels' depths err with it. The edges' error also passes into the formation energies of charged states, and of those with a shallow or localised carrier.", "The remaining notes are on the crystal's structure and ground state.", "In our tests on thirteen oxides of pentavalent V, the gap in r²SCAN was from 13% narrower than the measured one to 30% wider, and more often wider."], "caution": "Some of these results are doubtful; see the notes after them.", "structure": {"cell": {"a": 6.602, "b": 8.388, "c": 9.457, "beta": 100.71}, "sites": [["Mg", "4e", 0.1469, 0.1215, 0.4637], ["Mg", "4e", 0.3077, 0.1105, 0.1811], ["V", "4e", 0.1931, 0.02, 0.8143], ["V", "4e", 0.3595, 0.7419, 0.0308], ["O", "4e", 0.0288, 0.0781, 0.2472], ["O", "4e", 0.149, 0.6216, 0.9956], ["O", "4e", 0.1718, 0.1309, 0.9598], ["O", "4e", 0.2519, 0.1406, 0.6845], ["O", "4e", 0.3226, 0.6278, 0.652], ["O", "4e", 0.3917, 0.6297, 0.3767], ["O", "4e", 0.4295, 0.1307, 0.399]], "relaxed_in": "r²SCAN", "starting_structure": "a measured one from the Crystallography Open Database"}, "values": {"host_band_gap_eV": 4.78, "stable_charges": [2, 1, 0], "further_charges_may_be_stable": true, "transition_levels": [{"charges": "+2/+1", "above_valence_band_eV": 2.69, "below_conduction_band_eV": 2.09}, {"charges": "+1/0", "above_valence_band_eV": 3.49, "below_conduction_band_eV": 1.3}], "formation_energy_with_fermi_level_at_valence_band_top_eV": {"+2": -4.05, "+1": -1.35, "0": 2.13}, "formation_energy_with_fermi_level_in_mid_gap_eV": 0.73, "growth_for_these_energies": {"favours_the_defect": "most", "chemical_potentials_from_elements_at_0_K_eV": {"Mg": -4.13}, "in_equilibrium_with": ["solid Mg₃V₂O₈ from the Materials Project", "solid V₆O₁₁ from the Materials Project"]}, "opposite_growth": {"chemical_potentials_from_elements_at_0_K_eV": {"Mg": -5.42}, "in_equilibrium_with": ["O₂ gas at 1000 K and 1 bar", "solid MgV₂O₆ (structure by analogy)"], "adds_to_formation_energy_eV": 1.29}, "unpaired_electrons": {"+2": 0, "+1": 1, "0": 2}, "capture_of_a_carrier": {"charge_before": 1, "captures": "hole", "zero_phonon_line_eV": 2.7, "relaxation_energy_eV": 1.02, "mean_phonon_energy_meV": 79, "huang_rhys_factor": 12.9, "classical_barrier_to_nonradiative_capture_eV": 0.69, "emission_peak_if_radiative_eV": 1.68, "emission_width_at_300_K_eV": 0.7}}, "ground_state": {"method": "r²SCAN", "program": "our DFT code", "energy_above_hull_meV_per_atom": 0, "magnetic_order": "none"}, "notes_on_the_results": {"notes": ["Aligned by the mean electrostatic potential, HSE06's valence-band top lies 0.71 eV below r²SCAN's, and its conduction-band bottom 0.55 eV above r²SCAN's, whose gap is 3.52 eV with the supercell's settings. Unless it is said below, a deep level stays put while those edges move, so its depth changes by that edge's shift.", "At a charge of +2, it has 4 O at 1.95 to 2.15 Å. At a charge of +1, with one unpaired electron and 82% of the atoms' spin on one V, it has 5 O at 1.95 to 2.24 Å. At a charge of 0, with two unpaired electrons and 82% of the atoms' spin on two V, it has 5 O at 1.97 to 2.35 Å. At a charge of −1, with three unpaired electrons and 78% of the atoms' spin on three V, it has 5 O at 1.96 to 2.37 Å.", "From its element at 0 K, whatever else that would form, it costs 4.13 eV less.", "At a charge of +1 the defect can capture a hole from the valence-band top, which frees 2.70 eV. The atoms then move, by 1.6 amu^½ Å in mass-weighted distance, and give 1.02 eV to phonons, so the emission peaks at 1.68 eV. Of that relaxation, 0.28 eV is the correction for the cell's size, mostly for the ions' polarisation beyond it. The motion and its forces are only those within the cell. By the forces that set off that motion, the phonons' mean energy is 79 meV, and so the Huang–Rhys factor is 13. That makes the band 0.67 eV wide at half its height in the cold, and 0.70 eV at 300 K. The two states' parabolas cross 0.69 eV up, which is the classical barrier to capture without light. Any error in HSE06's gap passes into these energies. Stiff modes rule the phonons' mean energy, so the Huang–Rhys factor is a lower bound. The hole is taken from its band's edge, though by this method it first traps itself in this crystal, by 0.53 eV, which would lower the zero-phonon line by as much. In our tests in GaN, this method's emission peaks were 0.15 to 0.9 eV too low.", "At a charge of −1 the defect has more electrons than its kind usually holds. The extra electrons may be trapped on the host's atoms beside it, and no run shows whether they would be lower if trapped far away.", "At a charge of −1, but for the move of the conduction-band bottom to HSE06's, electrons are bound hardly more deeply than in the perfect crystal, if at all, and may lie on the host. So that charge isn't counted. Whether a charge more negative than 0 is stable isn't known, since that turns on an energy that this method can't give.", "These numbers aren't settled, and are only for information. With the Fermi level at the valence-band top, the formation energy came out at 6.21 eV at a charge of −1. Counted from the valence-band top, the runs put the level (0/−1) at 4.08 eV.", "O₂ is taken as no richer than at 1000 K and 1 bar, and all else is at 0 K. With the Fermi level less than 2.02 eV above the valence-band top its energy is below zero, so it would form until it had pushed the Fermi level back."], "on_the_method": {"known_error": "This sort of defect wasn't checked systematically, but donors' levels deeper than 0.1 eV were 0.4 eV from measured ones on average, and anion vacancies' 0.6 eV; formation energies were 0.5 eV off for Schottky and Frenkel pairs, nearly all in halides, and a like calculation of neutral oxygen vacancies was 0.8 eV off."}}, "run_times": {"this_property": ["Our DFT code, r²SCAN single point (44 atoms, 24 k-points): 8 s on 16 vCPUs (AMD EPYC).", "Our DFT code, HSE06 single point with band energies (44 atoms, 12 k-points, bands at 3 k-points): 3.8 min on 16 vCPUs (AMD EPYC).", "Our DFT code, r²SCAN single point with band energies (44 atoms, 36 k-points, bands at 4 k-points): 12 s on 16 vCPUs (AMD EPYC).", "Our DFT code, r²SCAN DFPT Γ-point phonons, permittivity and Born charges with their ground state (44 atoms, 24 k-points, further k-points of its own for the field's response): 3.5 min on 16 vCPUs (AMD EPYC).", "pydefect, finite-size charge corrections, 13 runs: 2 to 3 s each on 4 vCPUs (AMD EPYC), summing to 30 s.", "Its runs, timed or not, include those on the perfect crystal, and any on an element, but not those behind its hull of competing phases."]}}